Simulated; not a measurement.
{"formula": "YCu4In8", "space_group": "I4/mmm", "property": "relaxed structure and formation energy", "method": {"name": "r²SCAN", "program": "dft", "known_error": "On alloys and other crystals with few anions or none in our tests, it missed measured formation enthalpies by 0.05 eV per atom and volumes by 1.5% on average. Its competing phases and elements may have used any of our builds. Put on one zero, their energies agreed within 0.13 meV per atom in nine of ten, but about one magnetic run in fifty ended in another state."}, "notes": ["A learned potential took the relaxation's first steps, and DFT finished it. No distortion of lower symmetry was looked for, except any that an order of spins or orbitals brings, so the crystal may be unstable against one.", "The hull is built from a list of measured and predicted phases of these elements, in the same method. Most of those were relaxed by a learned potential and then loosely by DFT, which in a few left the potential's cell as it was.", "In our tests the cohesive energies of 22 transition metals missed by 0.4 eV per atom on average, and a compound carries its elements' errors in proportion.", "The states at the Fermi level are averaged over about 0.1 eV.", "A label such as In1 counts that element's sites, in the structure's order.", "The formation energy is relative to hcp Y (ferromagnetic in r²SCAN, unlike the real metal; the moments lower that metal by about 40 meV per Y atom), fcc Cu and tetragonal In.", "Our list of phases has no other structure of this formula, so none was compared."], "structure": {"cell": {"a": 9.55, "c": 5.66}, "sites": [["Y", "2a", 0, 0, 0], ["Cu", "8f", 0.25, 0.25, 0.25], ["In", "8i", 0.3365, 0, 0], ["In", "8j", 0.2819, 0.5, 0]], "relaxed_in": "r²SCAN", "before_relaxation": {"source": "a guess, made by putting other elements into another crystal's structure, and relaxing or resizing it with learned potentials", "space_group": "I4/mmm", "cell": {"a": 9.559, "c": 5.58}, "sites": [["Y", "2a", 0, 0, 0], ["Cu", "8f", 0.25, 0.25, 0.25], ["In", "8i", 0.3388, 0, 0], ["In", "8j", 0.2845, 0.5, 0]]}}, "values": {"formation_energy_eV_per_atom": -0.088, "energy_above_hull_meV_per_atom": 121, "cohesive_energy_eV_per_atom": 3.08, "band_gap_eV": 0.0, "states_at_fermi_level_per_eV_per_atom": 0.33, "unenhanced_sommerfeld_coefficient_mJ_per_K2_per_mol_of_atoms": 0.78, "density_g_per_cm3": 8.12, "volume_Å3_per_atom": 19.85, "magnetic_order": "none", "dimensions_of_bonding": 3, "is_polar": false, "nearest_neighbours_Å": {"Cu–In": 2.79, "Y–In": 3.21}, "neighbours": {"Y": "12 In (4 at 3.21 and 8 at 3.51 Å) and 8 Cu at 3.66 Å", "Cu": "8 In (4 at 2.79 and 4 at 2.90 Å), 2 Cu at 2.83 Å and 2 Y at 3.66 Å [icosahedron]", "In1": "4 Cu at 2.90 Å, 9 In (5 at 3.05 to 3.12 and 4 at 3.59 Å) and 1 Y at 3.21 Å", "In2": "4 Cu at 2.79 Å, 6 In (2 at 2.95, 2 at 3.05 and 2 at 3.11 Å) and 2 Y at 3.51 Å [distorted icosahedron]"}, "lowest_mixture_of_other_formulas": [{"formula": "CuIn2", "space_group": "Fm-3m", "share_of_atoms": 0.462, "formation_energy_eV_per_atom": -0.078, "structure_is_by_analogy": true}, {"formula": "YCu6In6", "space_group": "Immm", "share_of_atoms": 0.333, "formation_energy_eV_per_atom": -0.194, "structure_is_from": "the Materials Project"}, {"formula": "YIn3", "space_group": "Pm-3m", "share_of_atoms": 0.205, "formation_energy_eV_per_atom": -0.528, "structure_is_from": "the Materials Project"}], "energy_above_that_mixture_meV_per_atom": 121}, "notes_on_the_results": {"notes": ["The relaxed crystal is itself among the listed phases, one built by analogy with a form of YCu₄Al₈.", "No lower state came from starting with parallel spins."]}, "run_times": {"relaxation_and_ground_state": ["The learned potential PET-MAD, first guess at the structure, which DFT may not use (13 atoms): 9 s on 4 vCPUs (AMD EPYC).", "r²SCAN single point, 5 runs (13 atoms): from 15 s (32 k-points, spin-polarised) to 34 s (160 k-points, spin-polarised, light settings) on 4 vCPUs (Intel Xeon), summing to 2.1 min.", "r²SCAN relaxation (13 atoms, 160 k-points, 5 steps): 15 s on 16 vCPUs (Intel Xeon).", "r²SCAN single point with band energies (13 atoms, 160 k-points, bands at 94 k-points): 24 s on 16 vCPUs (Intel Xeon).", "Together these used 19 vCPU-minutes."]}}